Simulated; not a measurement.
{"formula": "Y6RuSb2", "space_group": "P-62m", "property": "a calculation that gave no result", "of": {"calculation": "magnetocrystalline anisotropy", "settings": {"functional": "r2SCAN", "self-consistent": false}}, "method": {"name": "magnetocrystalline anisotropy, for the crystal as relaxed in r²SCAN+rVV10", "program": "dft"}, "notes": ["The remaining notes are on the crystal's structure and ground state.", "r²SCAN+rVV10 can give a metal moments that are too large, or that the real one lacks, and can choose the wrong order."], "caution": "The crystal's structure or ground state is in some doubt; see the notes after the results.", "structure": {"cell": {"a": 8.208, "c": 4.171}, "sites": [["Y", "3f", 0.4009, 0, 0], ["Y", "3g", 0.7633, 0, 0.5], ["Ru", "1a", 0, 0, 0], ["Sb", "2d", "1/3", "2/3", 0.5]], "relaxed_in": "r²SCAN+rVV10", "starting_structure": "a calculated one from the Open Quantum Materials Database"}, "ground_state": {"method": "r²SCAN+rVV10", "program": "dft", "energy_above_hull_meV_per_atom": 8, "magnetic_order": "ferrimagnetic"}, "notes_on_the_results": {"notes": ["The anisotropy is not settled, since the spins' response to spin–orbit coupling could not be solved.", "The remaining notes are on the crystal's structure and ground state.", "In its magnetic order, a distortion strains the crystal by up to 0.2% and shifts atoms by up to 0.02 Å, which is averaged out in the structure that is given."]}, "run_times": {"this_calculation": ["r²SCAN single point with force-theorem magnetic anisotropy, stopped by an error, 2 runs (9 atoms, 150 k-points, spin-polarised): 98 s to 2.8 min each on 16 vCPUs (AMD EPYC)."]}}